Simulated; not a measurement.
{"step": "CH3CH(CH3)OH* → CH3C(CH3)OH* + H*", "face": "Ni(111)", "about": "Part of a network of reactions for the thermal atomic layer deposition of Ni on itself. The slab was cut from the crystal at rev-vdW-DF2's lattice (a = 3.497 Å), and is 6.1 Å thick, with its lowest 50% of atoms held. It's a magnet in rev-vdW-DF2, with up to 0.7 μB on an atom, and the learned potentials that proposed its structures take no spin. In rev-vdW-DF2's tests of this slab with Cl, CO and an adatom, a finer k-mesh than the energies' moved an energy of adsorption by up to 0.01 eV (0.8%), a wider cell (where the site was the same) by 0.007 eV (0.4%), and more held layers by 0.01 eV (0.6%), where the percentages are of those energies' mean size. r²SCAN+rVV10 makes the clean slab a stronger magnet than rev-vdW-DF2 does (0.81 μB an atom against 0.65), and can stand apart on it: counted from CH₄ and H₂, it puts a C atom 0.48 eV higher, against at most 0.13 on the pure metals without spin.", "method": "Plane-wave PAW DFT in our DFT code. rev-vdW-DF2 made the structures and vibrations, from starts that learned potentials proposed, and r²SCAN+rVV10, optB88-vdW and RPBE are single points on those structures. optB88-vdW is close kin to rev-vdW-DF2, so their agreement shows little, and RPBE has no dispersion, so it binds large fragments too weakly. A star marks what is adsorbed. Each fragment is alone in its cell on a clean face, where a film that grows is crowded and rough. Energies are electronic, with no zero-point energy unless they say so. The slab is Ni64, with its lowest 32 atoms held, in a cell of 0.85 nm² by 25 Å, with a dipole correction. Its k-mesh is 2×2 shifted for structures and 3×3 shifted for energies, which are extrapolated from a Gaussian smearing of 0.2 eV. Each energy had a search for lower electronic states. rev-vdW-DF2's also tested for a magnet, and the other methods have spin only where it found one. Wavenumbers are with the slab held still, so by the reduced mass the stretch of a bond to one of its atoms is too low, by up to about half where that atom is much the lighter. Reactants and products are each at their lowest found, and apart, from runs that aren't among those timed here. Free molecules and solids were relaxed in rev-vdW-DF2 too, in cells and meshes of their own, and each method has one cutoff for them and the slab. Atoms count as bonded within 1.22 times the sum of their covalent radii plus 0.1 Å, and hollows of different stacking aren't told apart.", "search": "The learned potential PET-MAD began 18 scans and 40 guesses with the bonds half made, and refined the lowest, which it also tried at 24 other places. Another learned potential climbed from 32 copies of the lowest tops. DFT tried 3 of the lowest paths, and a lower one may exist. Moves between sites and conformers are taken to be faster than the step. One calculator jumped between all these structures, which is the likely cause of any warning on its trajectory's energy.", "known_errors": ["Against 15 barriers of small molecules on Ru, Rh, Ir and NiAl, derived from measurements (three are those of functionals that match molecular beams, one of them RPBE), the mean absolute error was 0.41 eV (46% of the mean size) in rev-vdW-DF2, 0.50 (55%) in r²SCAN+rVV10, 0.35 (39%) in optB88-vdW and 0.16 (18%) in RPBE. On average rev-vdW-DF2 put the 7 from the gas 0.56 eV (77%) too low, the 5 splittings on the surface 0.29 eV (31%) too low and the 3 recombinations 0.28 eV (22%) too high. In rev-vdW-DF2, 29 differences between them of over 0.2 eV (0.87 on average) were 58% off, and 86% had the right sign. So rev-vdW-DF2 missed our pass mark (0.2 eV and 25%, with differences under 50% off and 85% right in sign). RPBE met it. Trends between faces are barely tested. No measured case had a halogen, a precursor or a large ligand, or was on Mo or a silicide.", "A random 162 steps were searched again on PET-MAD alone, about three times as hard and from another seed. In rev-vdW-DF2 its top was over 0.1 eV lower (about 14% of a typical barrier) in 24, and that much higher in 11. Only 10 of the lower ones were converged saddles that lead to the products, and those were at most 0.5 eV lower.", "As a test of the program alone, VASP made r²SCAN+rVV10 single points on the same structures for 1099 steps of smaller fragments without spin. Its barriers differed from our DFT code's by a mean 0.004 eV (0.6% of their mean size), and by at most 0.03."], "outcome": "The top is a saddle that was converged on DFT's forces, with a negative curvature along its mode. DFT relaxations from its two sides gave the structures before and after it. Those could stop at 0.05 eV/Å, so either may be a shelf and no true minimum.", "top_above_the_reactants_eV": {"rev-vdW-DF2": 0.91, "r²SCAN+rVV10": 1.09, "optB88-vdW": 0.99, "RPBE": 1.13, "range": "0.22 eV, 21% of their mean size (0.18 eV without RPBE)"}, "top_above_the_free_molecule_eV": {"rev-vdW-DF2": 0.19, "r²SCAN+rVV10": 0.18, "optB88-vdW": 0.18, "RPBE": 1.21, "range": "1.03 eV, 234% of their mean size (0.01 eV without RPBE)", "signs": "agree"}, "reaction_energy_eV": {"rev-vdW-DF2": 0.13, "r²SCAN+rVV10": 0.15, "optB88-vdW": 0.2, "RPBE": 0.59, "range": "0.46 eV, 172% of their mean size (0.07 eV without RPBE)", "signs": "agree"}, "rates": {"about": "By transition-state theory, at kT/h over the highest in free energy of the top and the two sides, with no tunnelling, diffusion or count of equivalent paths. Where two fragments meet, a constant is per site, and is to be multiplied by both coverages. The adsorbate's atoms vibrate harmonically on a rigid slab, with imaginary modes and those under 50 cm⁻¹ raised to that, which understates the entropy of what is loosely bound.", "°C": [200, 300, 400], "forward": {"rev-vdW-DF2_zero_point_change_to_the_top_eV": -0.2, "rev-vdW-DF2_prefactor_over_the_top_at_300_°C_per_s": "7.4e+12", "log10_rate_constant_per_s": {"rev-vdW-DF2": [5.2, 6.6, 7.6], "r²SCAN+rVV10": [3.4, 5.1, 6.3], "optB88-vdW": [4.4, 5.9, 7.0], "RPBE": [2.9, 4.7, 6.0], "range": [2.3, 1.9, 1.6], "range_without_RPBE": [1.8, 1.5, 1.3]}}, "backward": {"rev-vdW-DF2_zero_point_change_to_the_top_eV": -0.04, "rev-vdW-DF2_prefactor_over_the_top_at_300_°C_per_s": "1.0e+14", "log10_rate_constant_per_s": {"rev-vdW-DF2": [6.1, 7.5, 8.6], "r²SCAN+rVV10": [4.4, 6.2, 7.4], "optB88-vdW": [6.0, 7.5, 8.5], "RPBE": [8.6, 9.7, 10.4], "range": [4.2, 3.5, 3.0], "range_without_RPBE": [1.7, 1.3, 1.2]}}, "from_the_gas": {"about": "Of an ideal gas that is trapped at every collision, and then either leaves or takes this step, on 15 sites a nm².", "collisions_per_site_and_s_at_10_Pa": [10000.0, 9500.0, 8700.0], "log10_chance_per_collision": {"rev-vdW-DF2": [-4.3, -4.0, -3.8], "r²SCAN+rVV10": [-4.2, -4.0, -3.8], "optB88-vdW": [-4.2, -4.0, -3.8], "RPBE": [-15.2, -13.1, -11.5], "range": [11.0, 9.1, 7.7], "range_without_RPBE": [0.1, 0.0, 0.0]}}}, "in_rev-vdW-DF2": {"apart": {"CH3CH(CH3)OH*": "O to 1 Ni", "CH3C(CH3)OH*": "C to 1 Ni; O to 1 Ni", "H*": "H to 3 Ni"}, "along_the_path": {"before": {"eV_against_the_top_on_the_structures_mesh": -0.9, "parting_C5–H6_Å": 1.11, "bonded": "O to 1 Ni"}, "top": {"eV_against_the_top_on_the_structures_mesh": 0.0, "parting_C5–H6_Å": 1.73, "bonded": "H to 1 Ni"}, "after": {"eV_against_the_top_on_the_structures_mesh": -0.48, "parting_C5–H6_Å": 2.45, "bonded": "C to 1 Ni; H to 3 Ni; O to 1 Ni"}}, "at_the_top": {"bonds_to_the_slab_Å": {"H6–Ni(s)": [1.6]}, "own_bonds_Å": {"C1–C5": 1.51, "C5–C7": 1.51, "C5–O11": 1.37}, "bader_charge_e": 0.01, "bader_charges_e": {"C1": 0.03, "C5": 0.52, "C7": 0.02, "O11": -1.07}, "work_function_eV": {"clean": 5.33, "with_it": 4.39}, "d_band_centre_of_the_bonded_atoms_when_clean_eV": -1.46, "moment_of_the_cell_μB": {"clean": 41.45, "with_it": 40.88}, "largest_move_of_a_slab_atom_Å": 0.13, "wavenumbers_cm-1": "729i 48 54 64 104 175 202 253 283 358 429 438 523 545 782 909 960 984 1038 1092 1234 1314 1344 1359 1402 1404 1425 1430 1523 2880 2915 2961 2998 3005 3035 3362", "structure_Å": "C1 0.00 0.00 3.28; H2 0.21 -0.02 4.37; H3 -0.11 -1.03 2.93; H4 -0.94 0.54 3.11; C5 1.16 0.69 2.61; H6 0.28 0.47 1.13; C7 1.34 2.14 2.98; H8 1.46 2.19 4.08; H9 2.23 2.59 2.51; H10 0.46 2.74 2.70; O11 2.27 -0.10 2.69; H12 3.04 0.36 2.29; Ni(s) 1.37 1.07 0.13"}}, "notes": ["No barrier was sought between the gas and its adsorbed state."], "run_times": ["a search for a fragment's poses with the learned potential PET-MAD (76 atoms): 478 s on 16 vCPUs (AMD EPYC).", "a search for a step's saddles with the learned potential PET-MAD (76 atoms): 1,442 s on 16 vCPUs (AMD EPYC).", "rev-vdW-DF2 search for a saddle and its ends in our DFT code, with the learned potential PET-MAD choosing the steps (76 atoms): 2,503 s on 16 vCPUs (AMD EPYC).", "rev-vdW-DF2 relaxation of a slab in our DFT code (64 atoms): 78 s on 16 vCPUs (AMD EPYC).", "rev-vdW-DF2 single point on a slab in our DFT code, with a search for lower electronic states, 3 runs (64 to 76 atoms): 123 to 237 s each on 16 vCPUs (AMD EPYC).", "r²SCAN+rVV10 single point on a slab in our DFT code, with a search for lower electronic states, 2 runs (64 to 76 atoms): 670 to 859 s each on 16 vCPUs (AMD EPYC).", "optB88-vdW single point on a slab in our DFT code, with a search for lower electronic states, 2 runs (64 to 76 atoms): 297 to 463 s each on 16 vCPUs (Intel Xeon).", "RPBE single point on a slab in our DFT code, with a search for lower electronic states, 2 runs (64 to 76 atoms): 146 to 187 s each on 16 vCPUs (AMD EPYC, Intel Xeon).", "searches for saddles and their ends with a learned potential, and not DFT (76 atoms): 18 s on one shared H100.", "rev-vdW-DF2 force constants of an adsorbate by finite differences in our DFT code, 2 runs (76 atoms): 1,073 to 1,749 s each on 16 vCPUs (AMD EPYC)."]}